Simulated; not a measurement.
{"material": "amorphous Zr₀.₉La₀.₁O₁.₉₅ on GaN", "family": "amorphous insulators on GaN and silicon carbide", "design": {"channel": "GaN", "host": "Zr", "guest": "La", "share": 0.1, "nitrogen": 0}, "what": "one cell of amorphous Zr₀.₉La₀.₁O₁.₉₅", "formula": "La4Zr31O68", "method": "Quenched from the melt with the learned potential PET-MAD, which also gave the vibrations, and relaxed with its cell in r²SCAN (our DFT code). The gap with vibrations is from one snapshot, so its difference from the gap at rest is noisy. A gap is at Γ. It passes over one filled level for every 20 anions, and up to as many empty ones that are spread over fewer than ten atoms. The optical permittivity is from r²SCAN in VASP.", "check_against_measurements": {"summary": "Barriers for holes were compared with 18 photoemission values from three groups, mostly of simple oxides on GaN. A change of insulator within one group's values was 0.63 eV off, against 1.03 eV for predicting no change, but among the metal oxides alone it was hardly better than predicting no change. Barriers for electrons failed the same check (1.6 eV off, no better than no change), and oxynitrides, the interface's own dipole and the other properties are unchecked.", "properties": {"barrier for holes": {"bar": "missed, with an error in a change of 0.63 eV, where 0.5 was allowed and predicting no change gives 1.03", "least_change_taken_as_resolved": "0.65 eV"}}, "failed": {"barrier for electrons": "an error in a change of 1.63 eV, against a bar of 0.50 and 1.60 for predicting no change"}}, "known_limit": "Against 12 measured cases on GaN and SiC, ten of this method's conduction edges were within about 0.8 eV, as often high as low. MgO's was about 3 eV too low, and that of an oxide of Al and Ti 1.5 eV too high. So a change in the barrier for electrons between insulators was no better than predicting none.", "caveats": ["By our own rule, a cell is partly crystallised if its cations' strongest Bragg peak is over half a perfect crystal's. Glassy ones have 0.15 to 0.4 of it, and some lie between.", "The hybrid's gaps of these glasses can miss those of real films by about 2 eV either way. Silica's is 9.9 eV against a measured 8.9 (Afanas'ev and Stesmans, 2000), and MgO's barriers on GaN are 2.3 eV for holes and 0.1 for electrons, against a measured 1.2 and 2.8 (Supardan and colleagues, 2019)."], "quench_ps": 13.8, "partly_crystallised": false, "density_g_cm3": 5.318, "optical_permittivity_zz": 4.397, "gap_ev": {"r2scan": 4.241, "hse06": 5.305, "dielectric_dependent_pbe0": 5.856, "dielectric_dependent_pbe0_with_vibrations": 5.543}, "cations": {"La": {"anions_around": 7.5, "median_bond_angstrom": 2.532}, "Zr": {"anions_around": 6.419, "median_bond_angstrom": 2.127}}, "largest_force_left_ev_angstrom": 0.058, "structure_from_learned_potential": {"lattice_angstrom": [[11.165, 0.0, 0.0], [0.0, 11.165, 0.0], [0.0, 0.0, 11.165]], "sites_fractional": [["O", 0.2257, 0.8916, 0.9285], ["Zr", 0.913, 0.5446, 0.9958], ["Zr", 0.2359, 0.049, 0.5622], ["Zr", 0.6788, 0.876, 0.6334], ["O", 0.9467, 0.6289, 0.2984], ["O", 0.0466, 0.9006, 0.2161], ["O", 0.3076, 0.1928, 0.6467], ["Zr", 0.0592, 0.3, 0.0597], ["Zr", 0.956, 0.8776, 0.5862], ["Zr", 0.7887, 0.5846, 0.6985], ["O", 0.7738, 0.9261, 0.2163], ["O", 0.5243, 0.3857, 0.6366], ["Zr", 0.2946, 0.2774, 0.8186], ["Zr", 0.1125, 0.0888, 0.2648], ["O", 0.9284, 0.7328, 0.0767], ["O", 0.6509, 0.2341, 0.0055], ["O", 0.0977, 0.1201, 0.0922], ["O", 0.854, 0.9665, 0.7473], ["Zr", 0.5332, 0.727, 0.3892], ["O", 0.7286, 0.9741, 0.9916], ["Zr", 0.1097, 0.8149, 0.054], ["La", 0.7391, 0.096, 0.3462], ["O", 0.4621, 0.5687, 0.5017], ["O", 0.0561, 0.4916, 0.1139], ["O", 0.4848, 0.0355, 0.1522], ["O", 0.1656, 0.1885, 0.4464], ["O", 0.988, 0.9138, 0.948], ["Zr", 0.9453, 0.3367, 0.7815], ["O", 0.9352, 0.4234, 0.3718], ["Zr", 0.2222, 0.7641, 0.7746], ["O", 0.2067, 0.9709, 0.3924], ["O", 0.1726, 0.6895, 0.1844], ["Zr", 0.8913, 0.7992, 0.2637], ["O", 0.2661, 0.9217, 0.1665], ["O", 0.6647, 0.2168, 0.5319], ["O", 0.1533, 0.6797, 0.9287], ["O", 0.5866, 0.555, 0.3159], ["Zr", 0.7918, 0.5435, 0.3506], ["O", 0.8712, 0.3634, 0.0495], ["O", 0.1502, 0.6427, 0.4232], ["O", 0.5229, 0.7543, 0.2009], ["O", 0.5572, 0.7849, 0.5552], ["Zr", 0.1061, 0.5686, 0.582], ["O", 0.441, 0.2987, 0.4288], ["O", 0.6108, 0.0432, 0.6714], ["O", 0.2719, 0.4578, 0.249], ["La", 0.2712, 0.5304, 0.0304], ["O", 0.9546, 0.4978, 0.6538], ["O", 0.3621, 0.8035, 0.3707], ["La", 0.5946, 0.3706, 0.8606], ["O", 0.7005, 0.3549, 0.3269], ["O", 0.1191, 0.2707, 0.7603], ["Zr", 0.7955, 0.1391, 0.9825], ["O", 0.8702, 0.6672, 0.8537], ["O", 0.075, 0.7452, 0.6569], ["O", 0.9956, 0.832, 0.4193], ["O", 0.9144, 0.2491, 0.6077], ["O", 0.7742, 0.2207, 0.8027], ["O", 0.6005, 0.5877, 0.7624], ["Zr", 0.0057, 0.2778, 0.453], ["O", 0.0964, 0.2949, 0.251], ["O", 0.7282, 0.5159, 0.5264], ["O", 0.0274, 0.4461, 0.8992], ["O", 0.3992, 0.7214, 0.7695], ["O", 0.6792, 0.7402, 0.026], ["Zr", 0.8285, 0.8331, 0.9184], ["Zr", 0.3962, 0.9876, 0.319], ["Zr", 0.2803, 0.3076, 0.3493], ["Zr", 0.093, 0.5102, 0.2913], ["O", 0.7989, 0.172, 0.1623], ["O", 0.4774, 0.2168, 0.7914], ["Zr", 0.435, 0.5528, 0.6795], ["Zr", 0.3496, 0.9995, 0.0253], ["O", 0.9518, 0.1312, 0.3607], ["Zr", 0.5968, 0.6018, 0.1309], ["O", 0.6765, 0.8165, 0.8023], ["Zr", 0.7805, 0.1256, 0.6523], ["O", 0.2865, 0.1209, 0.9111], ["O", 0.0568, 0.0235, 0.6149], ["Zr", 0.6106, 0.901, 0.135], ["O", 0.965, 0.1989, 0.92], ["O", 0.4124, 0.0549, 0.491], ["Zr", 0.5743, 0.418, 0.4611], ["O", 0.483, 0.8903, 0.9725], ["O", 0.2509, 0.9237, 0.694], ["O", 0.2465, 0.5839, 0.6815], ["O", 0.2222, 0.3353, 0.9908], ["O", 0.3788, 0.4423, 0.8263], ["O", 0.739, 0.7225, 0.3493], ["Zr", 0.4937, 0.1831, 0.614], ["O", 0.57, 0.4294, 0.0817], ["O", 0.5706, 0.932, 0.3356], ["O", 0.7986, 0.9789, 0.522], ["Zr", 0.5359, 0.7407, 0.8858], ["Zr", 0.1794, 0.7969, 0.3316], ["La", 0.0941, 0.052, 0.8341], ["O", 0.1476, 0.4169, 0.4658], ["O", 0.2988, 0.1495, 0.2596], ["O", 0.8202, 0.7481, 0.6181], ["O", 0.7711, 0.5342, 0.1542], ["O", 0.4667, 0.6207, 0.0004], ["O", 0.7987, 0.4548, 0.8322], ["Zr", 0.7186, 0.343, 0.1457]]}, "structure_after_r2scan": {"lattice_angstrom": [[11.196, 0.143, 0.128], [0.143, 11.246, 0.066], [0.128, 0.066, 11.094]], "sites_fractional": [["O", 0.2224, 0.8904, 0.9368], ["Zr", 0.9205, 0.5521, 0.0066], ["Zr", 0.2338, 0.0524, 0.5655], ["Zr", 0.6803, 0.8764, 0.6286], ["O", 0.9464, 0.6329, 0.2982], ["O", 0.0459, 0.9023, 0.2143], ["O", 0.3082, 0.1939, 0.6469], ["Zr", 0.0596, 0.2998, 0.0614], ["Zr", 0.9584, 0.8787, 0.5905], ["Zr", 0.7871, 0.5806, 0.6928], ["O", 0.7726, 0.9284, 0.2161], ["O", 0.5225, 0.3856, 0.6355], ["Zr", 0.296, 0.276, 0.8195], ["Zr", 0.1167, 0.0898, 0.2643], ["O", 0.9258, 0.7362, 0.0786], ["O", 0.6553, 0.2324, 0.0117], ["O", 0.1043, 0.1191, 0.0891], ["O", 0.8466, 0.9585, 0.7419], ["Zr", 0.5319, 0.7254, 0.3947], ["O", 0.725, 0.9688, 0.991], ["Zr", 0.0989, 0.8135, 0.0533], ["La", 0.7415, 0.0981, 0.3429], ["O", 0.464, 0.5706, 0.5026], ["O", 0.0637, 0.4936, 0.1136], ["O", 0.4824, 0.0325, 0.1505], ["O", 0.1642, 0.1918, 0.4512], ["O", 0.9804, 0.9132, 0.9404], ["Zr", 0.9459, 0.3348, 0.7811], ["O", 0.9367, 0.4259, 0.3638], ["Zr", 0.2203, 0.7649, 0.7759], ["O", 0.2033, 0.9725, 0.3989], ["O", 0.1732, 0.6925, 0.1827], ["Zr", 0.8901, 0.8036, 0.272], ["O", 0.2686, 0.9266, 0.1796], ["O", 0.6661, 0.2188, 0.5293], ["O", 0.1463, 0.6795, 0.9272], ["O", 0.5911, 0.5553, 0.3163], ["Zr", 0.7927, 0.5458, 0.3477], ["O", 0.8789, 0.3736, 0.053], ["O", 0.1512, 0.6452, 0.421], ["O", 0.5229, 0.7544, 0.2053], ["O", 0.5586, 0.7841, 0.5592], ["Zr", 0.1092, 0.5717, 0.5823], ["O", 0.4421, 0.3015, 0.4278], ["O", 0.611, 0.0432, 0.6642], ["O", 0.272, 0.4548, 0.2456], ["La", 0.2726, 0.5297, 0.0278], ["O", 0.9575, 0.5014, 0.6483], ["O", 0.3613, 0.8036, 0.3772], ["La", 0.5959, 0.3653, 0.8589], ["O", 0.7025, 0.352, 0.3239], ["O", 0.1205, 0.2674, 0.7626], ["Zr", 0.7956, 0.1298, 0.981], ["O", 0.8604, 0.6571, 0.8596], ["O", 0.0775, 0.7471, 0.6581], ["O", 0.997, 0.8329, 0.4207], ["O", 0.9121, 0.2515, 0.6068], ["O", 0.7728, 0.2063, 0.8039], ["O", 0.5979, 0.587, 0.7642], ["Zr", 0.0037, 0.2806, 0.4495], ["O", 0.0988, 0.2906, 0.2503], ["O", 0.7275, 0.515, 0.5245], ["O", 0.02, 0.448, 0.8947], ["O", 0.3952, 0.7188, 0.7747], ["O", 0.6758, 0.7398, 0.0245], ["Zr", 0.8233, 0.8293, 0.9116], ["Zr", 0.3957, 0.9866, 0.3213], ["Zr", 0.281, 0.3068, 0.3504], ["Zr", 0.0957, 0.5161, 0.2931], ["O", 0.8115, 0.1735, 0.1574], ["O", 0.4777, 0.2154, 0.7895], ["Zr", 0.436, 0.5518, 0.6824], ["Zr", 0.3474, 0.9962, 0.0281], ["O", 0.9533, 0.1339, 0.3616], ["Zr", 0.5973, 0.6035, 0.1308], ["O", 0.6725, 0.8166, 0.7995], ["Zr", 0.7813, 0.1253, 0.6481], ["O", 0.2896, 0.1181, 0.9095], ["O", 0.0541, 0.0242, 0.6214], ["Zr", 0.6099, 0.8984, 0.1367], ["O", 0.9618, 0.2012, 0.924], ["O", 0.4098, 0.0558, 0.4915], ["Zr", 0.5762, 0.4167, 0.4599], ["O", 0.48, 0.8868, 0.9738], ["O", 0.248, 0.9259, 0.699], ["O", 0.249, 0.5851, 0.6804], ["O", 0.2201, 0.3349, 0.9889], ["O", 0.3795, 0.4408, 0.83], ["O", 0.7374, 0.7243, 0.353], ["Zr", 0.4927, 0.1824, 0.6108], ["O", 0.5802, 0.4337, 0.0761], ["O", 0.5699, 0.9309, 0.3356], ["O", 0.8019, 0.9799, 0.517], ["Zr", 0.5339, 0.7382, 0.8852], ["Zr", 0.1819, 0.8011, 0.3295], ["La", 0.0975, 0.0544, 0.841], ["O", 0.1451, 0.4195, 0.462], ["O", 0.3002, 0.1499, 0.263], ["O", 0.824, 0.7478, 0.6174], ["O", 0.7736, 0.5391, 0.154], ["O", 0.4637, 0.6239, 0.0068], ["O", 0.7894, 0.4391, 0.8069], ["Zr", 0.7257, 0.3441, 0.1429]]}, "run_times": ["r²SCAN and HSE06 on the channel's crystal in our DFT code (4 atoms): 11 s on 16 vCPUs (Intel Xeon).", "melt, quench and vibrations of the glass with PET-MAD, 6 runs (103 atoms): 1,222 to 3,414 s each on 4 vCPUs (AMD EPYC, Intel Xeon).", "r²SCAN relaxation of the glass in our DFT code, 6 runs (103 atoms): 112 to 885 s each on 16 vCPUs (AMD EPYC, Intel Xeon).", "levels of the glass in our DFT code, once with HSE06 and twice with dielectric-dependent PBE0, 6 runs (103 atoms): 249 to 346 s each on 16 vCPUs (AMD EPYC, Intel Xeon).", "melt and quench of the insulator on the channel with PET-MAD, 10 runs (283 atoms): 774 to 5,680 s each on 16 vCPUs (AMD EPYC, Intel Xeon).", "r²SCAN relaxation of the stack in our DFT code, 10 runs (373 atoms): 333 to 715 s each on 16 vCPUs (AMD EPYC, Intel Xeon)."]}